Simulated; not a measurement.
{"formula": "Ba2Pd4CuGa3", "space_group": "P-4m2", "property": "optical response and colour of a metal", "method": {"name": "r²SCAN", "program": "dft", "known_error": "In our tests on 21 metals, its reflectance near 633 nm missed the measured one by 4 percentage points in the median, but by 19 to 28 in copper, TiN and AuAl₂, and in an earlier test by 38 in VN."}, "notes": ["The spectrum is that of independent particles, without local fields or spin–orbit coupling. The free electrons' damping isn't calculated, but taken as 0.1 eV. The transitions between bands are smeared by 0.1 eV, and their lifetimes, which would smooth peaks and dips, are left out.", "A reflectance is a flat surface's at normal incidence, and the colour is that of its mirror reflection in daylight. They and ε are means over polarisations. The film is free-standing and has that mean ε, and the sunlight is AM1.5G. The sphere is far smaller than the wavelength, and a value for a range is a mean over photon energy.", "The lowest plasmon is taken as the first energy at which ε₁ rises through zero with an ε₂ under 2, or under 5 if that zero is sharp. The strongest peak of energy loss can lie far higher. Over 8 eV ε₁ often grazes zero, so the plasmon can be many eV wide, and another zero could have counted. Its energy hasn't been tested against measurement."], "structure": {"cell": {"a": 4.501, "c": 10.303}, "sites": [["Ba", "2g", 0, 0.5, 0.2523], ["Pd", "1a", 0, 0, 0], ["Pd", "1b", 0.5, 0.5, 0], ["Pd", "2g", 0, 0.5, 0.6262], ["Cu", "1c", 0.5, 0.5, 0.5], ["Ga", "1d", 0, 0, 0.5], ["Ga", "2g", 0, 0.5, 0.8833]], "relaxed_in": "r²SCAN", "starting_structure": "a calculated one from the Alexandria database"}, "values": {"unscreened_plasma_energy_of_free_electrons_eV": 4.28, "least_unscreened_plasma_energy_over_polarisations_eV": 3.04, "polarisation_of_plasmon_and_onset": "across c", "lowest_plasmon_eV": 11.0, "interband_onset_eV": null, "reflectance_percent": {"450 nm": 44, "550 nm": 56, "633 nm": 60, "650 nm": 60}, "permittivity_at_633_nm": {"ε1": -6.9, "ε2": 14}, "interband_ε2": {"0.5 eV": 68, "0.75 eV": 48, "1 eV": 31, "1.25 eV": 22, "1.5 eV": 18, "2 eV": 13, "3 eV": 8.4, "5 eV": 4.4}, "plasmonic_quality_−ε1/ε2_at_633_nm": 0.5, "colour_CIELAB": {"L*": 80, "a*": 1, "b*": 12, "C*": 12}, "sunlight_absorbed_by_an_opaque_piece_percent": 37, "daylight_through_a_10_nm_film_percent": 38, "width_of_hyperbolic_range_eV": 0.0, "absorption_of_a_small_sphere_in_water_um2_per_um3": {"400 to 700 nm": 27, "700 to 1350 nm": 6.0}, "mean_interband_ε2_from_800_to_2500_nm": 34}, "ground_state": {"method": "r²SCAN", "program": "dft", "energy_above_hull_meV_per_atom": 74, "magnetic_order": "none"}, "notes_on_the_results": {"notes": ["The free electrons' plasma energy is 4.28 eV (4.8 across c and 3.0 along c). The plasmon is given for light polarised across c, where the crystal conducts best. That polarisation's ε₁ first rises through zero at 5.94 eV, but with an ε₂ of 3.2 that is too damped to count as a plasmon. With such a loss a zero counts only if its width is under a fifth of its energy, and this one's width is more than that energy. The lowest zero that is sharp, or has little loss, is the plasmon at 11.00 eV.", "For light polarised across c, the ε₂ of the transitions between bands is already over 1 at 0.3 eV, the lowest energy that is looked at, so no onset is given. A clear window, in which it stays under 1 just above the plasmon, is looked for only where the plasmon lies under 5 eV.", "At 633 nm, depending on the polarisation, it reflects 59% across c and 62% along c, a contrast of 3 points.", "The absorption of a small sphere of it in water has no strong, clear peak between 0.5 and 5 eV, but rises to 88 μm² per μm³ by 5 eV. The sphere's plasmon needs ε₁ near −3.5 and a small ε₂.", "From 3.25 eV to 3.72 eV, ε₁ is negative for one polarisation and positive for another, and that is the widest of several such stretches. But to count as hyperbolic it has to be larger in size than ε₂ in both, and no such range is 0.05 eV wide. Within that stretch it comes nearest at 3.56 eV, where ε is −2.9 + 7.1i across c and 0.36 + 7.2i along c."]}, "run_times": {"this_property": ["r²SCAN single point with independent-particle optics (10 atoms, 294 k-points, 147-point k-mesh for the optics, 169 bands, k·p interpolation between the k-points): 2.0 min on 4 vCPUs (AMD EPYC)."]}}